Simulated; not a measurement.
{"formula": "CaCu2O3", "space_group": "Cmmm", "property": "band gap", "method": {"name": "HSE06, without phonons or spin–orbit coupling", "program": "dft", "known_error": "In our tests on nine magnetic oxides of copper, HSE06's gap was always wider than the measured one, by 1.4 eV on average."}, "notes": ["Whether the gap is direct is judged in the zone of the magnetic cell, which is twice as large as the crystal's primitive cell and folds its bands.", "Excitations within a partly filled d shell can absorb light far below this gap.", "The remaining notes are on the crystal's structure and ground state.", "r²SCAN can choose the wrong magnetic order, or give one to a crystal that really has none."], "values": {"band_gap_eV": 3.01, "gap_type": "indirect", "least_direct_gap_eV": 3.57, "sizes_of_the_largest_moments_within_atomic_spheres_μB": {"Cu": 0.67}}, "measured": ["Measured on CaCu2O3 (orthorhombic pseudo-ladder, Pmmn): ordered moment 0.2 μB (single crystal, for Cu, neutron diffraction).", "Measured on CaCu2O3 (Pmmn): ordered moment 0.2 μB (for Cu)."], "structure": {"cell": {"a": 3.871, "b": 11.393, "c": 3.224}, "sites": [["Ca", "2a", 0, 0, 0], ["Cu", "4j", 0, 0.334, 0.5], ["O", "2c", 0.5, 0, 0.5], ["O", "4j", 0, 0.166, 0.5]], "relaxed_in": "r²SCAN", "starting_structure": "a calculated one from the Open Quantum Materials Database"}, "ground_state": {"method": "r²SCAN", "program": "dft", "energy_above_hull_meV_per_atom": 41, "band_gap_eV": 1.03, "magnetic_order": "antiferromagnetic"}, "run_times": {"this_property": ["HSE06 single point with band energies (12 atoms, 48 k-points, bands at 7 k-points, spin-polarised): 40 s on 16 vCPUs (Intel Xeon)."]}}